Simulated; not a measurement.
{"formula": "ScNi4Al3", "space_group": "R-3m", "property": "Bader charges", "method": {"name": "r²SCAN, with Bader's analysis of the density", "program": "our DFT code", "known_error": "In our tests on over 100 crystals, our DFT code's and VASP's mean charges of an element differed by 0.01 e in the median, and by about 0.3 e at most, in perchlorates, where our DFT code's match a calculation with all the electrons."}, "notes": ["Sites are numbered by element in the order of the structure's list, and are given only where an element's atoms differ by 0.05 e or more.", "A Bader charge is not an oxidation state: in a salt it's usually smaller, and in an alloy it also counts how the atoms share the space.", "Our own script averages the atoms' charges, and gives any maximum of the density on a bond between two like atoms of a non-metal or metalloid to those atoms.", "Electrons between the atoms, as in an electride, count as an atom's unless the density has a maximum there."], "structure": {"cell": {"a": 4.137, "c": 20.515}, "sites": [["Sc", "3a", 0, 0, 0], ["Ni", "6c", 0, 0, 0.1275], ["Ni", "6c", 0, 0, 0.3804], ["Al", "3b", 0, 0, 0.5], ["Al", "6c", 0, 0, 0.2476]], "relaxed_in": "r²SCAN", "starting_structure": "a calculated one from the Alexandria database"}, "values": {"mean_charges_e": {"Sc": 1.51, "Ni": -1.6, "Al": 1.64}, "charges_of_unlike_sites_e": {"Ni1": -1.65, "Ni2": -1.55, "Al1": 1.81, "Al2": 1.55}, "mean_basin_volumes_Å3": {"Sc": 9.5, "Ni": 17.7, "Al": 7.1}}, "ground_state": {"method": "r²SCAN", "program": "our DFT code", "energy_above_hull_meV_per_atom": 27, "magnetic_order": "none"}, "run_times": {"this_property": ["Our DFT code, r²SCAN single point with Bader charges (8 atoms, 864 k-points): 22 s on 4 vCPUs (AMD EPYC)."]}}